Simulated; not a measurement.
{"formula": "Sc4Ir3Pt", "space_group": "R-3m", "property": "electric field gradients and quadrupole couplings", "method": {"name": "r²SCAN", "program": "dft", "known_error": "These runs use's own PAW data, which differ from the ground state's."}, "notes": ["The gradients are for atoms at rest. Vzz is the tensor's principal value of largest size. A coupling is the size of eQVzz/h, for the isotope's tabulated quadrupole moment Q (Stone, IAEA, INDC(NDS)-0833, 2021). A site's number counts its element's sites in the structure's order.", "Spin–orbit coupling is left out, which can move the gradients at and beside Ir and Pt. In our tests it moved some heavy elements' by next to nothing, and Bi's in Bi₂Se₃ by over half.", "We haven't compared a gradient at Pt with measurement, so the known error doesn't cover it."], "caution": "Some of these results are doubtful; see the notes after them.", "structure": {"cell": {"a": 4.57, "c": 22.381}, "sites": [["Sc", "6c", 0, 0, 0.124], ["Sc", "6c", 0, 0, 0.374], ["Ir", "3a", 0, 0, 0], ["Ir", "6c", 0, 0, 0.2502], ["Pt", "3b", 0, 0, 0.5]], "relaxed_in": "r²SCAN", "starting_structure": "a calculated one from the Alexandria database"}, "values": {"sites": {"Sc1": {"Vzz_1e21_V_per_m2": -0.18, "asymmetry": 0.0, "isotope": "45Sc", "quadrupole_coupling_size_MHz": 0.945, "highest_NQR_line_MHz": 0.203}, "Sc2": {"Vzz_1e21_V_per_m2": 0.18, "asymmetry": 0.0, "isotope": "45Sc", "quadrupole_coupling_size_MHz": 0.932, "highest_NQR_line_MHz": 0.2}, "Ir1": {"Vzz_1e21_V_per_m2": 0.99, "asymmetry": 0.0, "Vzz_axis": "along c (towards a neighbouring Sc)", "isotope": "191Ir", "quadrupole_coupling_size_MHz": 19.6, "highest_NQR_line_MHz": 9.81}, "Ir2": {"Vzz_1e21_V_per_m2": -0.11, "asymmetry": 0.0, "Vzz_axis": "along c (towards a neighbouring Sc)", "isotope": "191Ir", "quadrupole_coupling_size_MHz": 2.16, "highest_NQR_line_MHz": 1.08}, "Pt": {"Vzz_1e21_V_per_m2": -0.65, "asymmetry": 0.0}}}, "ground_state": {"method": "r²SCAN", "program": "dft", "energy_above_hull_meV_per_atom": 29, "magnetic_order": "none"}, "notes_on_the_results": {"notes": ["At Ir2, a coarser mesh of k-points changes the gradient by 19%.", "By Löwdin's projections in the DFT code, Ir1's d orbitals hold 8.16 electrons, and dxy + dx²−y² − (dxz + dyz)/2 − dz² is +0.01, with z along the axis of Vzz; Ir2's d orbitals hold 8.15 electrons, and dxy + dx²−y² − (dxz + dyz)/2 − dz² is 0.00, with z along the axis of Vzz. These counts move charge from anions to cations, so they compare only between sites with like neighbours, and to about 0.03 electron. A positive imbalance makes Vzz more positive, but uneven p orbitals, which aren't counted, often outweigh it.", "The gradient at Pt is what is left of large parts that cancel.", "The gradient at Ir1 and Ir2 is less sure than the known error says.", "At Sc1, Sc2 and Pt, a coarser mesh of k-points may change the gradient by up to a quarter, or by 0.04 × 10²¹ V/m² where it is small.", "The remaining notes are on the crystal's structure and ground state.", "Another structure of this formula, one built by analogy with a form of Sc₄OsIr₃, in space group P4/mmm, lies 19 meV per atom below the crystal."]}, "run_times": {"this_property": ["r²SCAN single point with electric field gradients (8 atoms, 2,916 k-points): 2.1 min on 4 vCPUs (Intel Xeon).", "r²SCAN single point with electric field gradients on a coarser k-mesh as a check (8 atoms, 1,372 k-points): 30 s on 4 vCPUs (Intel Xeon).", "r²SCAN single point (8 atoms, 864 k-points): 27 s on 4 vCPUs (Intel Xeon).", "Together these used 12 vCPU-minutes."]}}